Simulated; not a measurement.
{"formula": "PdCrO2", "space_group": "R-3m", "property": "the elastic constants, and the bulk, shear and Young's moduli", "method": {"name": "small strains, starting from the crystal as relaxed in revPBE", "program": "our DFT code", "run_in": "revPBE", "as_run": ["Our DFT code strained the relaxed crystal, in revPBE."], "by_quantity": ["bulk modulus: revPBE, Hill's mean"], "in_general": "The cell is strained slightly along each independent direction, its atoms are relaxed, and the elastic constants are read from the stresses, in the ground state's own method and magnetic order. The moduli are Hill's means for a dense polycrystal at 0 K. They say how a perfect crystal gives at first, and nothing of when it yields or breaks. Our DFT code, VASP or ABINIT gives the forces and stresses, and our own scripts fit the constants to them. Outside our DFT code they also relax the atoms, and they correct VASP's stress for its cutoff.", "caveats": ["The ground state's runs didn't search the filling of the open d or f shell, so a state of lower energy, perhaps with a gap, may have been missed."]}, "notes": ["Our DFT code strained the relaxed crystal, in revPBE."], "structure": {"cell": {"a": 2.96, "c": 18.394}, "sites": [["Pd", "3a", 0, 0, 0], ["Cr", "3b", 0, 0, 0.5], ["O", "6c", 0, 0, 0.111]], "relaxed_in": "revPBE", "starting_structure": "a calculated one from the Materials Project"}, "values": {"bulk_modulus_in_GPa": 157, "shear_modulus_in_GPa": 62, "Young's_modulus_in_GPa": 163}, "notes_on_the_results": {"notes": ["Elastic constants in GPa (atoms relaxed under strains of about 2%, x along a and y in the plane of a and b, averaged over magnetic domains): C₁₁ = 208, C₁₂ = 87.2, C₁₃ = 121, C₃₃ = 436, C₄₄ = 46.9, C₁₄ = −5.3.", "A polycrystal, by Hill's mean: bulk modulus 157 GPa, shear modulus 61.6 GPa, Young's modulus 163 GPa, Poisson's ratio 0.33."]}, "run_times": {"this_calculation": ["Our DFT code, revPBE relaxation in a fixed cell for the elastic constants, 9 runs (16 atoms, 810 k-points, spin-polarised): from 84 s (4 steps) to 8.4 min (5 steps) on 16 vCPUs, summing to 29 min."]}}